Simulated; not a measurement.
{"formula": "V4InC2S", "space_group": "P-6m2", "property": "plasma frequency and Fermi velocity", "method": {"name": "r²SCAN", "program": "The DFT code and BoltzTraP2 26.3.1", "known_error": "In our tests on 28 metals, its plasma frequencies missed the measured ones by 13% in the median and were mostly too high, most of all in the magnets Fe and FeSn, at 1.7 and 2.6 times the measured."}, "notes": ["BoltzTraP2 interpolated the bands from 192 irreducible k-points. The sums over the Fermi surface are at 300 K, without spin–orbit coupling. The plasma frequency is Drude's, unscreened. All electrons are taken to have one mean free path λ, which isn't calculated. Correlations that make electrons heavier are left out.", "These are the figures of the magnetic order that is given, and can change much with that order."], "caution": "The crystal's structure or ground state is in some doubt; see the notes after the results.", "values": {"plasma_frequency_eV": 3.71, "rms_fermi_velocity_1e5_m_per_s": 2.97, "resistivity_times_mean_free_path_1e-16_ohm_m2": 11.9, "lowest_plasma_frequency_eV": 2.52, "highest_plasma_frequency_eV": 4.17, "resistivity_times_mean_free_path_along_best_axis_1e-16_ohm_m2": 9.47, "resistivity_times_mean_free_path_along_worst_axis_1e-16_ohm_m2": 24.6, "spin_polarisation_of_current_percent": -1}, "structure": {"cell": {"a": 3.058, "c": 12.057}, "sites": [["V", "2g", 0, 0, 0.3653], ["V", "2h", "1/3", "2/3", 0.1933], ["In", "1a", 0, 0, 0], ["C", "2i", "2/3", "1/3", 0.2737], ["S", "1d", "1/3", "2/3", 0.5]], "relaxed_in": "r²SCAN", "starting_structure": "a calculated one from the Open Quantum Materials Database"}, "ground_state": {"method": "r²SCAN", "program": "dft", "energy_above_hull_meV_per_atom": 64, "magnetic_order": "ferromagnetic", "kind_of_order_is_decided_in_this_method": false}, "notes_on_the_results": {"notes": ["The plasma frequency is 4.17 eV in the ab plane and 2.52 along c, with a root mean square of 3.71.", "The resistivity times λ is 9.47 × 10⁻¹⁶ Ω m² in the ab plane and 24.6 along c, with a harmonic mean of 11.9.", "The mean plasma frequency is 2.60 eV for the majority spin and 2.64 eV for the minority spin, which add in squares. In these sums the two spins have 0.37 and 0.35 states per eV and atom, with root-mean-square velocities of 2.92 and 3.03 × 10⁵ m/s. With one relaxation time, the current's spin polarisation is 1%, in favour of the minority spin.", "The remaining notes are on the crystal's structure and ground state.", "The magnetic order is undecided, since the lowest states are too close to rank with confidence. DFT often gives a metal weak moments that the real one lacks, so this one's may not be real."]}, "run_times": {"this_property": ["r²SCAN single point with band energies, 3 runs (8 atoms, 1,024 k-points, spin-polarised): from 16 s (bands at 81 k-points) to 25 s (bands at 320 k-points) on 16 vCPUs (AMD EPYC), summing to 59 s.", "BoltzTraP2, band interpolation and Boltzmann transport, 2 runs (8 atoms, 10 bands): 5 s (81 irreducible k-points) and 6 s (192 irreducible k-points) on 4 vCPUs (AMD EPYC).", "Together these used 16 vCPU-minutes."]}}